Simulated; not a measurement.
{"formula": "Zr2TiNi4Sb4", "space_group": "I-42m", "property": "lattice thermal conductivity", "of": {"temperature_K": 600}, "method": {"name": "the phonons' Boltzmann equation with three-phonon, four-phonon and isotope scattering, and wave-like tunnelling between branches, on forces from r²SCAN", "program": "The DFT code, phono3py 4.13 and FourPhonon 1.3, with our own scripts for the force constants", "known_error": "In our test of r²SCAN near 300 K on 44 crystals that are bonded in three dimensions, it lay typically 13% above single crystals' measured values and 50% above polycrystals', and one in ten was off by a factor of 2."}, "notes": ["Zr and Ti are ordered here on sites with like surroundings, over which a real sample may mix them at random. The conductivity is the ordered model's. Scattering by disorder is left out, so the disordered alloy's may be several times lower, above all where it mixes unlike masses.", "The conductivity is a mean over directions, for the perfect lattice as it is at 0 K, whether or not that survives to this temperature.", "The force constants were fitted to the forces in 126 randomly displaced supercells, with Born charges found by perturbation theory with r²SCAN.", "The strongest bonds set the cubic forces' share, which says little of a loosely held atom.", "The carriers' medians are weighted by the heat that each mode carries, and that of the free path needn't be the product of the other two. These medians follow whichever modes still carry the heat, so more scattering can raise them.", "Branches are counted from the lowest at each wavevector.", "The phonons' mesh has 810 wavevectors, and a listed mode's share of the heat is that of all its equivalent wavevectors together. The modes nearest Γ also stand for the longer waves that the mesh misses, so their shares, and those of the lowest frequencies, depend on the mesh.", "Tunnelling between branches is in the conductivity, and is left out of the shares of the heat and of the medians.", "An element's sites are numbered in the order in which the structure lists them.", "Wavevectors q are in the reciprocal axes of the conventional cell.", "The values leave out spin–orbit coupling."], "caution": "The crystal's structure or ground state is in some doubt; see the notes after the results.", "structure": {"cell": {"a": 6.006, "c": 11.909}, "sites": [["Zr", "4d", 0, 0.5, 0.25], ["Ti", "2a", 0, 0, 0], ["Ni", "8i", 0.234, 0.234, 0.1254], ["Sb", "4c", 0, 0.5, 0], ["Sb", "4e", 0, 0, 0.2633]], "relaxed_in": "r²SCAN", "starting_structure": "a calculated one from the Open Quantum Materials Database"}, "values": {"conductivity_W_per_m_K": 4.0, "conductivity_by_axis_W_per_m_K": {"a": 4.1, "b": 4.1, "c": 3.8}, "isotopically_pure_conductivity_W_per_m_K": 4.0, "conductivity_in_100_nm_grains_W_per_m_K": 2.8, "conductivity_by_axis_within_one_100_nm_grain_W_per_m_K": {"a": 2.9, "b": 2.9, "c": 2.6}, "frequency_below_which_heat_is_carried_in_100_nm_grains_cm-1": {"50%": 69, "90%": 155}, "percent_of_heat_by_the_lowest_three_branches_in_100_nm_grains": 67, "lattice_thermal_diffusivity_mm2_per_s": 1.9, "isochoric_heat_capacity_MJ_per_m3_K": 2.09, "heat_carriers": {"median_free_path_nm": 30, "median_speed_km_per_s": 2.8, "median_lifetime_ps": 9.5, "percent_of_heat_capacity_that_carries_half_the_heat": 0.93}, "frequency_below_which_heat_is_carried_cm-1": {"50%": 55, "90%": 145}, "percent_of_heat_by_frequency_cm-1": {"0 to 20": 7, "20 to 40": 22, "40 to 60": 24, "60 to 80": 18, "80 to 100": 7, "100 to 120": 3, "120 to 140": 5, "140 to 160": 7, "160 to 180": 2, "over 180": 5}, "percent_of_heat_by_branch": {"1": 24, "2": 26, "3": 27, "4": 2, "5": 1, "6": 1, "7 to 33": 20}, "modes_that_carry_the_most_heat": [{"branch": 3, "at": "q = (1/9, 0, 1/5)", "equivalent_wavevectors": 8, "frequency_cm-1": 43, "speed_km_per_s": 5.0, "lifetime_ps": 24, "percent_of_heat": 4.7}, {"branch": 3, "at": "q = (1/9, 0, 0)", "equivalent_wavevectors": 4, "frequency_cm-1": 33, "speed_km_per_s": 5.3, "lifetime_ps": 31, "percent_of_heat": 4.2}, {"branch": 3, "at": "q = (0, 0, 1/5)", "equivalent_wavevectors": 2, "frequency_cm-1": 30, "speed_km_per_s": 5.3, "lifetime_ps": 46, "percent_of_heat": 2.7}, {"branch": 2, "at": "q = (1/9, 0, 1/5)", "equivalent_wavevectors": 8, "frequency_cm-1": 26, "speed_km_per_s": 3.1, "lifetime_ps": 35, "percent_of_heat": 2.7}, {"branch": 2, "at": "q = (1/9, 0, 0)", "equivalent_wavevectors": 4, "frequency_cm-1": 19, "speed_km_per_s": 3.0, "lifetime_ps": 57, "percent_of_heat": 2.5}, {"branch": 3, "at": "q = (1/9, 1/9, 1/5)", "equivalent_wavevectors": 8, "frequency_cm-1": 54, "speed_km_per_s": 4.9, "lifetime_ps": 14, "percent_of_heat": 2.3}, {"branch": 1, "at": "q = (1/9, 0, 0)", "equivalent_wavevectors": 4, "frequency_cm-1": 18, "speed_km_per_s": 2.9, "lifetime_ps": 55, "percent_of_heat": 2.2}, {"branch": 1, "at": "q = (1/9, 0, 1/5)", "equivalent_wavevectors": 8, "frequency_cm-1": 25, "speed_km_per_s": 2.9, "lifetime_ps": 32, "percent_of_heat": 2.2}], "heat_capacity_weighted_anharmonic_linewidth_percent_of_frequency": 1.3, "cubic_forces_at_classical_thermal_displacements_percent_of_harmonic": 19, "four_phonon_percent_of_heat_carrying_phonons_scattering": 5, "tunnelling_percent_of_conductivity": 5}, "ground_state": {"method": "r²SCAN", "program": "dft", "energy_above_hull_meV_per_atom": 13, "magnetic_order": "none"}, "notes_on_the_results": {"notes": ["The conductivity would be 5% higher without four-phonon scattering, and unchanged in the relaxation-time approximation.", "Our own correction for the longest sound waves, which phono3py's mesh samples poorly, gives 12% of the conductivity.", "The grains' walls are taken to scatter every phonon. The conductivity in grains includes 0.20 W/(m K) of tunnelling, which was calculated again with the walls' scattering added to the modes' widths. The values by axis within one grain include tunnelling.", "Tunnelling isn't calculated again for the mean values without four-phonon scattering and with one isotope of each element, but is held at 0.20 W/(m K).", "By the fitted force constants, the lowest optical mode at Γ is 104 cm⁻¹, moving the atoms mostly perpendicular to c, with 80% of its kinetic energy on Sb (66% on Sb1 and 14% on Sb2) and 14% on Zr; and the lowest mode of the waves that double the cell, at the zone-boundary point q = (0, 0, 1), is 64 cm⁻¹, moving the atoms mostly perpendicular to c, with 54% of its kinetic energy on Sb (32% on Sb2 and 22% on Sb1), 26% on Zr and 20% on Ni. A mode can be low because its atoms are heavy, so these shares needn't show which atom is held most loosely.", "A separate calculation of its harmonic spectrum, by frozen waves, found no imaginary mode at its own wavevectors.", "The remaining notes are on the crystal's structure and ground state.", "Without spin–orbit coupling, a narrow gap in r²SCAN of a compound of Sb, Te, Hg or Tl can be too wide as well as too narrow."]}, "run_times": {"this_property": ["Drawing of randomly displaced supercells: 1 s on 4 vCPUs (AMD EPYC).", "r²SCAN single point, 104 runs: from 11 s (44 atoms, 2×2×2 k-mesh) to 38 s (55 atoms, 12 k-points) on 16 vCPUs, summing to 33 min.", "r²SCAN single point, 26 runs (33 atoms): from 27 s (9 k-points) to 39 s (12 k-points) on 4 vCPUs (AMD EPYC), summing to 15 min.", "r²SCAN DFPT permittivity and Born charges with their ground state (11 atoms, 5×5×5 k-mesh, further k-points of its own for the field's response): 28 s on 16 vCPUs (AMD EPYC).", "phono3py and FourPhonon, phonon Boltzmann transport with three-phonon scattering and randomly sampled four-phonon processes, after a fit of force constants to given forces (11 atoms, 810 three-phonon q-points): 4.0 min on 16 vCPUs (AMD EPYC).", "Together these used 11 vCPU-hours."]}}